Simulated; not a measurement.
{"formula": "Co2TaTe6", "space_group": "C2/m", "property": "one free layer's structure and bands, and the energy to peel it off the crystal", "method": {"name": "r²SCAN+rVV10", "program": "dft", "known_error": "In our tests its exfoliation energies lay within the wide scatter of measurements for three crystals and 35% under the one measurement for a fourth, and of gapless layers only graphene has been compared, whose work function it put 0.3 eV too low."}, "notes": ["The layer's values leave out spin–orbit coupling.", "The shortest contact between the crystal's layers is Te–Te.", "The layer was relaxed with about 14 Å of vacuum between its images, keeping its symmetry, and wasn't tested for distortions or unstable vibrations. Its cell is converged to about 0.3% by its stress, with any steps made between relaxations in fixed cells.", "The space group and the ground state are the bulk crystal's, as are the sizes of the errors in the later notes, though their warnings about the method hold for the layer too."], "structure": {"free_layer": {"layer_group_in_its_standard_setting": "c2/m11", "cell": {"a": 3.655, "b": 9.343, "gamma": 101.28}, "columns": ["element", "x", "y", "height_Å"], "atoms": [["Co", 0.6577, 0.3153, -0.037], ["Co", 0.3423, 0.6847, 0.037], ["Ta", 0.0, 0.0, 0.0], ["Te", 0.4403, 0.8807, -1.785], ["Te", 0.1186, 0.2372, -1.686], ["Te", 0.779, 0.558, -1.307], ["Te", 0.221, 0.442, 1.307], ["Te", 0.8814, 0.7628, 1.686], ["Te", 0.5597, 0.1193, 1.785]], "relaxed_in": "r²SCAN+rVV10"}, "bulk_crystal": {"cell": {"a": 13.595, "b": 3.676, "c": 10.504, "beta": 120.15}, "sites": [["Co", "4i", 0.3445, 0, 0.6831], ["Ta", "2a", 0, 0, 0], ["Te", "4i", 0.0083, 0, 0.2676], ["Te", "4i", 0.3055, 0, 0.4183], ["Te", "4i", 0.3249, 0, 0.9128]], "relaxed_in": "r²SCAN+rVV10", "starting_structure": "a calculated one from the Open Quantum Materials Database"}}, "values": {"exfoliation_energy_meV_per_Å2": 21.6, "exfoliation_energy_meV_per_atom": 81, "layer_band_gap_eV": 0.0, "layer_states_at_fermi_level_per_eV_per_atom": 0.12, "layer_work_function_eV": 4.67, "layer_magnetic_order": "none", "layer_thickness_between_outermost_nuclei_Å": 3.57, "layer_strain_when_freed_percent": {"least": -0.6, "greatest": -0.5}, "layer_spacing_in_the_crystal_Å": 6.7, "shortest_contact_between_layers_Å": 3.82}, "ground_state": {"method": "r²SCAN+rVV10", "program": "dft", "energy_above_hull_meV_per_atom": 44, "magnetic_order": "none"}, "run_times": {"this_property": ["r²SCAN+rVV10 single point, 13 runs (9 atoms): from 12 s (90 k-points, cell with vacuum) to 47 s (900 k-points) on 16 vCPUs (AMD EPYC), summing to 6.7 min.", "r²SCAN+rVV10 relaxation in a fixed cell, 4 runs (9 atoms, 90 k-points, cell with vacuum, 5 steps): 19 to 23 s each on 16 vCPUs (AMD EPYC), summing to 83 s.", "r²SCAN+rVV10 single point with band energies (9 atoms, 90 k-points, bands at 123 k-points, cell with vacuum): 22 s on 16 vCPUs (AMD EPYC).", "Together these used 2.3 vCPU-hours."]}}